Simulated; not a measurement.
{"formula": "Rb3UCl6", "space_group": "P2_1/c", "property": "magnetic ground state among collinear orders", "method": {"name": "r²SCAN+U (U = 1 eV on uranium)", "program": "dft", "known_error": "On oxides and halides of Ce and uranium we have tested it on only two measured magnets, which are too few to give its error."}, "notes": ["The moments are spins alone, and a site's is that within a sphere whose radius is about 0.4 of its atom's shortest bond.", "The values with spin–orbit coupling rest on a further run, with no atom moved and the spins started along c. All the others leave it out. A small change in an actinide's spin doesn't show that the coupling matters little.", "The moments on uranium are the spins alone, without the orbital moment, which opposes the spin and is usually as large or larger. The real moments on uranium, and their order, may be quite different, or they may vanish.", "This is the lowest state found from seven collinear starts.", "In our tests on UO₂, CeO₂ and CeF₃, the gap in r²SCAN+U was about 1 to 3 eV too narrow (against the measured gaps in Chen and Kaltsoyannis, J. Phys. Chem. C 126, 11426, 2022; Lukens et al., Chemical Science, 2023; and Itoh et al., Journal of Luminescence, 2009).", "With spin–orbit coupling a gap in r²SCAN+U is usually too narrow, so it needn't be nearer the real one than the gap without."], "caution": "Some of these results are doubtful; see the notes after them.", "structure": {"cell": {"a": 7.773, "b": 8.338, "c": 13.265, "beta": 123.41}, "sites": [["Rb", "2a", 0, 0, 0], ["Rb", "4e", 0.2119, 0.0733, 0.7409], ["U", "2d", 0.5, 0, 0.5], ["Cl", "4e", 0.1585, 0.1769, 0.4472], ["Cl", "4e", 0.2529, 0.7264, 0.4206], ["Cl", "4e", 0.4017, 0.0632, 0.2689]], "relaxed_in": "r²SCAN+U (U = 1 eV on uranium)", "starting_structure": "a calculated one from the Alexandria database"}, "values": {"magnetic_order": "ferromagnetic", "kind_of_order_is_decided_in_this_method": false, "net_moment_μB_per_formula_unit": 3.0, "magnetisation_T": 0.097, "site_moments_μB": {"U": 2.72}, "with_spin_orbit": {"sizes_of_spin_moments_μB": {"U": 2.61}, "net_spin_moment_μB_per_formula_unit": 2.9}, "without_it_on_the_same_k_points": {"sizes_of_spin_moments_μB": {"U": 2.72}, "net_spin_moment_μB_per_formula_unit": 3.0}}, "ground_state": {"method": "r²SCAN+U", "program": "dft", "energy_above_hull_meV_per_atom": 20}, "notes_on_the_results": {"notes": ["The magnetic order is undecided, since the lowest states are too close to rank with confidence. One of them has opposed spins and no net moment, and the values are for another. The spins lie 7.8 Å or more apart and hardly couple, so they would be paramagnetic at all but the lowest temperatures.", "The electrons with a U may settle in several states, and this is the lowest that a search found in this cell."]}}